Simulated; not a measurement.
{"formula": "BaSi6ON8", "space_group": "Imm2", "property": "Bader charges", "method": {"name": "r²SCAN, with Bader's analysis of the density", "program": "our DFT code", "known_error": "In our tests on over 100 crystals, our DFT code's and VASP's mean charges of an element differed by 0.01 e in the median, and by about 0.3 e at most, in perchlorates, where our DFT code's match a calculation with all the electrons."}, "notes": ["Sites are numbered by element in the order of the structure's list, and are given only where an element's atoms differ by 0.05 e or more.", "A Bader charge is not an oxidation state: in a salt it's usually smaller, and in an alloy it also counts how the atoms share the space.", "Our own script averages the atoms' charges, and gives any maximum of the density on a bond between two like atoms of a non-metal or metalloid to those atoms.", "The remaining notes are on the crystal's structure and ground state.", "The gap in r²SCAN is typically 20 to 30% too narrow, by our tests."], "structure": {"cell": {"a": 8.121, "b": 9.716, "c": 4.841}, "sites": [["Ba", "2a", 0, 0, 0], ["Si", "4d", 0, 0.3389, 0.4616], ["Si", "8e", 0.1959, 0.3406, 0.9653], ["O", "2b", 0, 0.5, 0.3791], ["N", "4c", 0.2281, 0, 0.4358], ["N", "4d", 0, 0.3121, 0.8112], ["N", "8e", 0.1747, 0.2776, 0.3038]], "relaxed_in": "r²SCAN", "starting_structure": "a calculated one from the Materials Project"}, "values": {"mean_charges_e": {"Ba": 1.6, "Si": 3.21, "O": -1.71, "N": -2.39}, "charges_of_unlike_sites_e": {"N1": -2.33, "N2": -2.41, "N3": -2.42}, "mean_basin_volumes_Å3": {"Ba": 25.8, "Si": 3.1, "O": 13.8, "N": 16.6}}, "ground_state": {"method": "r²SCAN", "program": "our DFT code", "energy_above_hull_meV_per_atom": 0, "magnetic_order": "none"}, "run_times": {"this_property": ["Our DFT code, r²SCAN single point with Bader charges (16 atoms, 256 k-points): 18 s on 4 vCPUs (AMD EPYC)."]}}